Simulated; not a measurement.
{"formula": "Sr5GeBi2", "space_group": "Pnma", "property": "Bader charges", "method": {"name": "r²SCAN+rVV10, with Bader's analysis of the density", "program": "our DFT code", "known_error": "In our tests on over 100 crystals, our DFT code's and VASP's mean charges of an element differed by 0.01 e in the median, and by about 0.3 e at most, in perchlorates, where our DFT code's match a calculation with all the electrons."}, "notes": ["A Bader charge is not an oxidation state: in a salt it's usually smaller, and in an alloy it also counts how the atoms share the space.", "Our own script averages the atoms' charges, and gives any maximum of the density on a bond between two like atoms of a non-metal or metalloid to those atoms.", "The values leave out spin–orbit coupling.", "The remaining notes are on the crystal's structure and ground state.", "The ground state's band edges weren't searched for again with spin–orbit coupling, so its gap with that may be too wide. The ground state's two gaps alone don't show whether spin–orbit coupling has inverted the bands.", "Without spin–orbit coupling, the gap in r²SCAN+rVV10 of a compound of Pb, Bi or Po can be far wider than the real one, as it is in PbTe and Bi₂Te₃.", "With spin–orbit coupling a gap in r²SCAN+rVV10 is usually too narrow, unless the bands are inverted, so it needn't be nearer the real one than the gap without."], "values": {"mean_charges_e": {"Sr": 1.32, "Ge": -2.45, "Bi": -2.06}, "mean_basin_volumes_Å3": {"Sr": 23.4, "Ge": 53.6, "Bi": 61.1}}, "structure": {"cell": {"a": 13.692, "b": 9.987, "c": 8.565}, "sites": [["Sr", "4c", 0.0003, 0.25, 0.0542], ["Sr", "4c", 0.1936, 0.25, 0.6524], ["Sr", "4c", 0.2859, 0.25, 0.1758], ["Sr", "8d", 0.0807, 0.5256, 0.3299], ["Ge", "4c", 0.0066, 0.25, 0.4458], ["Bi", "8d", 0.1691, 0.0053, 0.9491]], "relaxed_in": "r²SCAN+rVV10", "starting_structure": "a guess, made by putting other elements into another crystal's structure, and relaxing or resizing it with learned potentials"}, "ground_state": {"method": "r²SCAN+rVV10", "program": "our DFT code", "energy_above_hull_meV_per_atom": 0, "magnetic_order": "none"}, "run_times": {"this_property": ["Our DFT code, r²SCAN+rVV10 single point with Bader charges (32 atoms, 36 k-points): 40 s on 16 vCPUs (AMD EPYC)."]}}